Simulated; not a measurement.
{"formula": "AcSc(BO3)2", "space_group": "R-3", "property": "band gap", "method": {"name": "HSE06, without phonons or spin–orbit coupling, but for the values that name the coupling", "program": "dft"}, "notes": ["The change that spin–orbit coupling makes to the gap is from HSE06 made self-consistent with it."], "values": {"band_gap_eV": 6.82, "gap_type": "direct", "valence_top_at": "Γ", "conduction_bottom_at": "Γ", "least_direct_gap_eV": 6.82, "band_gap_with_spin_orbit_eV": 6.8, "least_direct_gap_with_spin_orbit_eV": 6.8}, "structure": {"cell": {"a": 5.047, "c": 16.703}, "sites": [["Sc", "3a", 0, 0, 0], ["Ac", "3b", 0, 0, 0.5], ["B", "6c", 0, 0, 0.2598], ["O", "18f", 0.036, 0.4295, 0.4093]], "relaxed_in": "r²SCAN", "starting_structure": "a calculated one from the Alexandria database"}, "ground_state": {"method": "r²SCAN", "program": "dft", "energy_above_hull_meV_per_atom": 9, "band_gap_eV": 5.46, "band_gap_with_spin_orbit_eV": 5.44, "magnetic_order": "none"}, "notes_on_the_results": {"on_the_method": {"known_error": "In our tests on 19 crystals other than halides to which it gave over 6 eV, HSE06 missed the measured gap, mostly an edge of absorption, by 0.65 eV on average, and was usually too narrow."}}, "run_times": {"this_property": ["HSE06 single point with band energies (10 atoms, 50 k-points, bands at 4 k-points): 13 s on 16 vCPUs (Intel Xeon).", "HSE06 single point (10 atoms, 32 k-points): 7 s on 16 vCPUs (Intel Xeon).", "HSE06+SOC single point (10 atoms, 32 k-points): 77 s on 16 vCPUs (AMD EPYC).", "Together these used 26 vCPU-minutes."]}}